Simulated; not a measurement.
{"formula": "C11H16N2O3", "space_group": "P-1", "property": "effective masses", "method": {"name": "r²SCAN+rVV10 without spin–orbit coupling or phonons, as the bare bands' conductivity masses, averaged over each edge's carriers at 300 K", "program": "The DFT code and BoltzTraP2 26.3.1"}, "notes": ["A carrier's mass is the harmonic mean over directions.", "The distance to the next band is the least at one k-point, among the states within 0.1 eV of the edge.", "A density-of-states mass gives the effective density of states at 300 K, and can lie under the conductivity mass where a band isn't parabolic.", "Values are capped at 50 mₑ. A heavier mass is only rough, and the interpolation's noise can make it far too light.", "Coordinates of k are in the reciprocal axes of the conventional cell.", "The remaining notes are on the crystal's structure and ground state.", "In a crystal of molecules, the gap in r²SCAN+rVV10 was typically 35 to 45% narrower than by G₀W₀ in our tests."], "values": {"electron_mass_mₑ": 12, "electron_masses_by_direction_mₑ": {"at 10° from [10−1]": 5.8, "at 22° from [1−10]": 14, "at 8° from [111]": "over 50"}, "electron_density_of_states_mass_mₑ": 9.4, "effective_density_of_conduction_states_at_300_K_per_cm3": 7.2e+20, "conduction_bottom_at": "zone-boundary point k = (0, 0.5, 0.5)", "distance_to_the_next_conduction_band_eV": 0.07, "hole_mass_mₑ": 6.1, "hole_masses_by_direction_mₑ": {"at 15° from c": 3.1, "at 21° from b": 11, "at 19° from the normal to the bc plane": 12}, "hole_density_of_states_mass_mₑ": 5.0, "effective_density_of_valence_states_at_300_K_per_cm3": 2.8e+20, "valence_top_at": "zone-boundary point k = (0, 0.5, 0)", "distance_to_the_next_valence_band_eV": 0.21}, "structure": {"cell": {"a": 8.121, "b": 8.699, "c": 9.174, "alpha": 63.9, "beta": 66.31, "gamma": 67.1}, "sites": [["C", "2i", 0.052, 0.1279, 0.1754], ["C", "2i", 0.0558, 0.1975, 0.0072], ["C", "2i", 0.1059, 0.7818, 0.0445], ["C", "2i", 0.2045, 0.1088, 0.2298], ["C", "2i", 0.1984, 0.6077, 0.475], ["C", "2i", 0.202, 0.5235, 0.6578], ["C", "2i", 0.2513, 0.6071, 0.0386], ["C", "2i", 0.359, 0.1655, 0.0969], ["C", "2i", 0.3573, 0.2367, 0.9319], ["C", "2i", 0.3544, 0.3375, 0.4273], ["C", "2i", 0.3615, 0.2405, 0.6092], ["H", "2i", 0.0584, 0.7905, 0.1705], ["H", "2i", 0.0708, 0.6057, 0.4618], ["H", "2i", 0.0929, 0.9688, 0.5927], ["H", "2i", 0.0769, 0.5882, 0.7365], ["H", "2i", 0.1677, 0.8918, 0.9554], ["H", "2i", 0.1949, 0.4943, 0.129], ["H", "2i", 0.2045, 0.7451, 0.4276], ["H", "2i", 0.2306, 0.3305, 0.412], ["H", "2i", 0.2965, 0.5973, 0.913], ["H", "2i", 0.3246, 0.5393, 0.667], ["H", "2i", 0.346, 0.1071, 0.65], ["H", "2i", 0.3722, 0.5958, 0.0703], ["H", "2i", 0.4699, 0.2873, 0.8296], ["H", "2i", 0.4787, 0.1551, 0.1286], ["H", "2i", 0.4777, 0.2754, 0.3453], ["H", "2i", 0.4972, 0.2295, 0.6172], ["O", "2i", 0.1012, 0.9214, 0.7103], ["O", "2i", 0.1979, 0.0475, 0.3846], ["O", "2i", 0.356, 0.5177, 0.3732], ["N", "2i", 0.2094, 0.2525, 0.888], ["N", "2i", 0.2056, 0.3357, 0.7164]], "relaxed_in": "r²SCAN+rVV10", "starting_structure": "a measured one from the Crystallography Open Database"}, "ground_state": {"method": "r²SCAN+rVV10", "program": "dft", "energy_above_hull_meV_per_atom": 216, "magnetic_order": "none"}, "notes_on_the_results": {"notes": ["Electrons, whose edge lies at the zone-boundary point k = (0, 0.5, 0.5): 5.81 mₑ at 10° from [10−1], 14.5 at 22° from [1−10] and 64 at 8° from [111], with a harmonic mean of 11.7. Their density-of-states mass, with all bands and valleys, is 9.37 mₑ. At the edge's own wavevector, the next band lies 0.21 eV higher. Among the states within 0.1 eV of the edge, that vertical distance falls to about 0.07 eV.", "The remaining notes are on the crystal's structure and ground state.", "Its volume ends 5% smaller than in the measured structure from which it began. The calculation leaves out thermal and zero-point expansion."], "on_the_method": {"known_error": "We have no test on crystals of molecules or on bands as narrow as its electrons' and holes', whose masses depend strongly on the functional, and whose real carriers often hop as small polarons."}}, "run_times": {"this_property": ["r²SCAN+rVV10 single point with band energies, 4 runs (64 atoms, 3×3×3 k-mesh): from 26 s to 1.9 min (both of those: bands at 320 k-points) on 16 vCPUs, summing to 3.5 min.", "BoltzTraP2, band interpolation and Boltzmann transport (64 atoms, 5 bands, 317 irreducible k-points): 3 s on 4 vCPUs (AMD EPYC).", "Together these used 57 vCPU-minutes."]}}